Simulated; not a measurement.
{"material": "amorphous SiO₂/largely crystalline HfO₂ with an oxide layer of 75% Ca and 25% Li", "family": "dipole layers between amorphous silica and largely crystalline hafnia", "design": {"dopant": "Ca", "codopant": "Li", "share": 25}, "added_cations_1e14_per_cm2": {"Ca": 5.44, "Li": 1.81}, "method": "Learned potentials made this structure. NEP89 quenched the two films, and PET-MAD relaxed them, and then, with every mass set to 25 u, melted the middle of the stack at 5000 K, held it at 3200 K for 4.5 ps, cooled it to 1400 K in 9 ps and then to 100 K, and relaxed it. r²SCAN at 500 eV (PAW, Γ point, dipole correction) then relaxed it for up to 12 steps, towards 0.12 eV/Å. Atoms tagged 0 stayed where the potentials put them, and those tagged 2 moved as one body. The undoped stacks' and crystalline oxides' values were calculated beforehand in the DFT code, with the same PAW files. A threshold shift is the vacuum step of a blank, which is the same stack with a layer of HfO₂, less this stack's.", "check_against_measurements": "This method missed its check: for six elements, differences between mean shifts were 0.32 V off, where 0.25 was allowed and predicting no change gives 0.44. That supports a large change's direction, and not its size. The other quantities are unchecked. No measured shift was compared for Ca. No measured shift was compared for Li.", "limits": "There is no silicon channel, gate metal or fixed charge, and the layer was put at the interface by hand. The potentials have no explicit long-range electrostatics. PET-MAD's energies favour large dipoles more than r²SCAN's do, so it probably exaggerates differences between layers. The slab's free faces can set its gap. The melt's height is fixed by an assumed volume for each oxide, which the added thickness mostly repeats.", "note": "This is one small glass. Its step scatters from glass to glass by 0.6 to 1.2 V, depending on the layer, so only the mean of many is a prediction. A state's shares are as the DFT code divides it among the atoms, and another division would give other shares.", "zero_of_the_shifts": "The blank only adds HfO₂ to HfO₂, which should shift nothing, yet its vacuum step lies 0.26 ± 0.05 V from that of the stack with no layer, for an unknown cause. So the zero of these shifts is unsure by about that much, and those from the blank were mostly more negative than the measured ones.", "threshold_shift_of_all_cells_V": {"mean": -0.834, "standard_error": 0.082, "cells": 124, "mean_from_the_stack_with_no_layer": -0.563}, "r2SCAN": {"vacuum_step_hafnia_less_silica_eV": 0.307, "slab_gap_eV": 3.902, "highest_filled_state_shares": {"O": 0.94, "Si": 0.0, "Hf": 0.04, "Ca": 0.01, "Li": 0.0}, "lowest_empty_state_shares": {"O": 0.69, "Si": 0.25, "Hf": 0.0, "Ca": 0.06, "Li": 0.01}, "threshold_shift_V": -1.896, "largest_force_left_eV_per_angstrom": 0.09, "dopants": {"Ca": {"effective_coordination_number": 4.57, "oxygen_bond_angstrom": 2.336, "share_of_its_oxygens_on_Si": 0.64, "share_of_its_oxygens_on_Hf": 0.52}, "Li": {"effective_coordination_number": 3.27, "oxygen_bond_angstrom": 1.984, "share_of_its_oxygens_on_Si": 0.43, "share_of_its_oxygens_on_Hf": 0.57}}, "Si_O_Si_bridges": 41, "oxygens_on_one_Si": 14, "O_O_bonds": 0}, "structure_from_the_learned_potentials": {"cell_angstrom": [10.5, 10.5, 28.0], "elements": "O Si O O Si O O O O O O O Si Si O O Si Si O O Si O O O O O O Si Si O Si Si O Si Si Si O Si O O O Si Si O O O O O Si Si O O Si Si O O O O O O Si O O O O Si O O O O Si O O O O Hf O O Hf O O O O O O O Hf O O O O O O Hf O O O O Hf O O O Hf Hf O O Hf Hf O O O O O O O O Hf O Hf O Hf Hf O Hf O Hf O Hf O Hf Hf O Hf O O Hf O Hf Hf O O Hf O Hf Ca Li O O Ca Ca Li O Ca O O O Ca O Ca", "tags": "111010100010011100000100100111111011000101011111000100100001010010110010122222112211112221212122112212111122211111121222122221212111212122211211111111111111111", "positions_angstrom": [[2.145, 5.219, 9.938], [9.888, 6.421, 12.905], [0.024, 1.183, 10.035], [10.174, 3.996, 5.048], [5.207, 2.74, 11.044], [6.128, 1.006, 5.526], [5.455, 1.589, 9.837], [4.032, 7.667, 8.149], [0.287, 7.834, 7.364], [8.171, 8.088, 7.713], [4.037, 2.043, 11.924], [9.475, 1.37, 5.439], [5.433, 10.312, 6.42], [3.074, 4.077, 9.315], [9.61, 9.121, 9.688], [8.768, 10.466, 11.703], [9.619, 8.668, 8.114], [2.504, 10.096, 6.682], [2.319, 4.42, 5.426], [2.261, 8.677, 5.88], [0.765, 8.012, 5.819], [7.06, 6.964, 9.834], [1.303, 0.606, 6.309], [10.314, 9.224, 5.209], [8.52, 6.053, 11.932], [5.412, 8.695, 6.103], [7.575, 3.194, 5.35], [1.945, 6.508, 10.905], [3.427, 0.076, 15.372], [4.434, 3.921, 10.16], [7.145, 6.797, 11.458], [9.231, 0.17, 10.168], [10.134, 3.893, 9.604], [4.936, 7.294, 6.845], [4.409, 5.884, 12.737], [0.591, 2.728, 10.28], [6.409, 2.52, 7.652], [6.594, 1.3, 8.713], [6.242, 6.45, 7.292], [2.078, 2.729, 9.471], [8.523, 5.543, 8.272], [7.575, 9.829, 12.648], [10.264, 0.127, 6.093], [8.018, 0.963, 9.386], [0.712, 3.008, 11.82], [3.65, 9.438, 14.265], [5.827, 5.939, 11.857], [7.124, 8.294, 12.119], [9.132, 2.937, 5.756], [0.816, 5.0, 5.68], [6.099, 10.469, 7.903], [1.904, 7.745, 9.833], [6.217, 2.586, 6.027], [9.75, 4.507, 8.146], [0.609, 6.401, 11.775], [9.269, 3.171, 7.36], [0.504, 5.069, 7.278], [4.152, 6.164, 5.969], [0.719, 6.55, 5.116], [3.952, 9.27, 10.342], [3.755, 4.588, 6.199], [3.306, 6.684, 11.769], [2.544, 9.824, 8.274], [3.454, 4.271, 7.763], [9.793, 7.721, 13.77], [7.463, 6.754, 8.285], [3.814, 4.555, 13.366], [6.564, 3.105, 11.776], [3.888, 0.28, 6.279], [4.923, 3.544, 5.701], [3.15, 8.549, 9.18], [9.679, 10.195, 7.556], [10.316, 5.901, 17.232], [2.732, 2.452, 20.932], [0.006, 2.444, 21.127], [4.136, 7.693, 21.422], [2.764, 0.695, 22.883], [8.016, 0.696, 22.883], [8.313, 6.093, 18.255], [1.13, 8.708, 18.327], [0.0, 5.94, 21.131], [8.01, 4.194, 22.898], [8.938, 4.309, 19.227], [2.504, 6.11, 17.921], [3.588, 2.782, 17.176], [4.787, 7.049, 13.79], [9.383, 4.191, 21.422], [2.76, 4.192, 22.893], [0.325, 0.689, 22.942], [9.936, 5.074, 13.828], [2.724, 5.938, 20.935], [9.219, 2.431, 16.991], [7.973, 5.938, 20.937], [4.463, 5.965, 18.506], [7.983, 2.454, 20.937], [0.007, 9.438, 21.123], [8.181, 2.996, 14.333], [9.636, 7.415, 19.369], [1.474, 2.443, 22.514], [8.013, 7.691, 22.888], [1.956, 0.693, 15.311], [5.572, 7.698, 22.952], [4.025, 7.697, 15.497], [9.308, 4.036, 15.544], [6.766, 0.265, 17.21], [7.956, 5.194, 16.474], [4.136, 4.195, 21.422], [6.725, 2.446, 22.519], [5.253, 9.443, 21.13], [4.036, 0.761, 19.139], [9.212, 0.676, 19.271], [6.425, 2.752, 18.17], [6.411, 6.361, 18.427], [0.745, 3.241, 15.706], [1.123, 3.976, 18.999], [0.322, 7.692, 22.947], [2.572, 2.711, 18.868], [5.576, 0.695, 22.945], [9.388, 7.689, 21.419], [5.569, 4.194, 22.951], [9.735, 9.342, 18.501], [4.142, 0.696, 21.418], [2.761, 7.691, 22.89], [6.72, 5.944, 22.522], [5.257, 2.447, 21.129], [8.267, 2.47, 18.724], [5.249, 5.946, 21.136], [2.89, 9.49, 18.732], [2.73, 9.442, 20.934], [0.877, 5.912, 18.869], [7.532, 9.392, 16.067], [6.063, 8.192, 15.856], [1.473, 9.439, 22.514], [1.514, 1.029, 18.212], [7.982, 9.442, 20.935], [0.514, 1.391, 16.525], [0.319, 4.19, 22.948], [9.393, 0.691, 21.417], [6.723, 9.443, 22.516], [4.052, 4.179, 19.361], [9.872, 10.147, 16.625], [1.469, 5.938, 22.518], [3.99, 7.881, 19.236], [5.156, 1.456, 17.491], [4.734, 8.925, 12.398], [2.604, 3.214, 12.627], [4.571, 5.945, 16.493], [4.702, 1.099, 15.454], [8.825, 3.609, 12.309], [2.641, 4.721, 15.757], [6.399, 6.253, 16.222], [6.2, 0.135, 12.498], [0.273, 7.74, 15.748], [8.531, 8.127, 17.312], [2.253, 6.933, 15.261], [3.573, 9.626, 16.792], [6.147, 2.001, 13.792], [7.981, 9.948, 14.202], [3.229, 0.827, 10.223]]}, "structure_after_r2SCAN": {"cell_angstrom": [10.5, 10.5, 28.0], "elements": "O Si O O Si O O O O O O O Si Si O O Si Si O O Si O O O O O O Si Si O Si Si O Si Si Si O Si O O O Si Si O O O O O Si Si O O Si Si O O O O O O Si O O O O Si O O O O Si O O O O Hf O O Hf O O O O O O O Hf O O O O O O Hf O O O O Hf O O O Hf Hf O O Hf Hf O O O O O O O O Hf O Hf O Hf Hf O Hf O Hf O Hf O Hf Hf O Hf O O Hf O Hf Hf O O Hf O Hf Ca Li O O Ca Ca Li O Ca O O O Ca O Ca", "tags": "111010100010011100000100100111111011000101011111000100100001010010110010122222112211112221212122112212111122211111121222122221212111212122211211111111111111111", "positions_angstrom": [[2.174, 5.258, 9.9], [9.984, 6.541, 12.824], [0.076, 1.211, 9.944], [10.174, 3.996, 5.048], [5.257, 2.789, 11.002], [6.128, 1.006, 5.526], [5.453, 1.6, 9.828], [4.032, 7.667, 8.149], [0.287, 7.834, 7.364], [8.171, 8.088, 7.713], [4.104, 2.131, 11.931], [9.475, 1.37, 5.439], [5.433, 10.312, 6.42], [3.103, 4.102, 9.315], [9.635, 9.139, 9.68], [8.883, 10.565, 11.671], [9.619, 8.668, 8.114], [2.504, 10.096, 6.682], [2.319, 4.42, 5.426], [2.261, 8.677, 5.88], [0.765, 8.012, 5.819], [7.044, 7.004, 9.819], [1.303, 0.606, 6.309], [10.314, 9.224, 5.209], [8.654, 6.183, 11.804], [5.412, 8.695, 6.103], [7.575, 3.194, 5.35], [2.056, 6.548, 10.875], [3.493, 0.308, 15.258], [4.48, 3.971, 10.131], [7.239, 6.899, 11.44], [9.279, 0.209, 10.12], [10.156, 3.911, 9.602], [4.936, 7.294, 6.845], [4.515, 5.995, 12.737], [0.628, 2.745, 10.257], [6.409, 2.52, 7.652], [6.594, 1.3, 8.713], [6.242, 6.45, 7.292], [2.118, 2.755, 9.464], [8.523, 5.543, 8.272], [7.696, 9.94, 12.621], [10.264, 0.127, 6.093], [8.036, 0.975, 9.355], [0.761, 2.998, 11.799], [3.729, 9.674, 14.144], [5.983, 6.012, 11.946], [7.23, 8.408, 12.067], [9.132, 2.937, 5.756], [0.816, 5.0, 5.68], [6.099, 10.469, 7.903], [1.956, 7.802, 9.841], [6.217, 2.586, 6.027], [9.75, 4.507, 8.146], [0.748, 6.446, 11.769], [9.269, 3.171, 7.36], [0.504, 5.069, 7.278], [4.152, 6.164, 5.969], [0.719, 6.55, 5.116], [4.019, 9.345, 10.311], [3.755, 4.588, 6.199], [3.46, 6.7, 11.656], [2.544, 9.824, 8.274], [3.454, 4.271, 7.763], [9.873, 7.87, 13.636], [7.463, 6.754, 8.285], [3.921, 4.672, 13.381], [6.636, 3.175, 11.675], [3.888, 0.28, 6.279], [4.923, 3.544, 5.701], [3.199, 8.594, 9.182], [9.679, 10.195, 7.556], [10.402, 6.24, 17.133], [2.815, 2.783, 20.816], [0.09, 2.775, 21.011], [4.219, 8.024, 21.307], [2.848, 1.026, 22.768], [8.099, 1.027, 22.768], [8.39, 6.394, 18.165], [1.212, 9.023, 18.282], [0.083, 6.271, 21.016], [8.093, 4.526, 22.782], [9.028, 4.614, 19.115], [2.596, 6.518, 17.822], [3.643, 3.097, 17.054], [4.796, 7.222, 13.741], [9.466, 4.522, 21.307], [2.843, 4.523, 22.777], [0.409, 1.02, 22.826], [9.982, 5.207, 13.743], [2.807, 6.269, 20.819], [9.307, 2.689, 16.91], [8.057, 6.269, 20.821], [4.542, 6.285, 18.424], [8.066, 2.785, 20.821], [0.09, 9.77, 21.008], [8.204, 3.192, 14.285], [9.71, 7.731, 19.261], [1.557, 2.774, 22.399], [8.096, 8.022, 22.772], [2.031, 0.953, 15.165], [5.655, 8.029, 22.836], [4.034, 7.924, 15.441], [9.34, 4.251, 15.484], [6.781, 0.539, 17.119], [8.043, 5.476, 16.386], [4.219, 4.526, 21.306], [6.808, 2.777, 22.404], [5.336, 9.774, 21.015], [4.129, 1.076, 19.017], [9.294, 0.995, 19.164], [6.509, 3.065, 18.056], [6.486, 6.692, 18.277], [0.812, 3.514, 15.612], [1.232, 4.34, 18.851], [0.405, 8.023, 22.831], [2.642, 3.042, 18.761], [5.659, 1.026, 22.829], [9.471, 8.02, 21.304], [5.652, 4.526, 22.835], [9.812, 9.659, 18.409], [4.225, 1.027, 21.303], [2.844, 8.022, 22.774], [6.803, 6.275, 22.407], [5.34, 2.778, 21.014], [8.342, 2.781, 18.636], [5.333, 6.277, 21.02], [2.977, 9.797, 18.64], [2.814, 9.773, 20.818], [0.967, 6.282, 18.765], [7.545, 9.634, 16.02], [6.083, 8.457, 15.745], [1.556, 9.77, 22.399], [1.604, 1.344, 18.104], [8.066, 9.773, 20.819], [0.614, 1.66, 16.414], [0.402, 4.521, 22.833], [9.476, 1.022, 21.301], [6.806, 9.774, 22.401], [4.133, 4.496, 19.241], [9.98, 10.428, 16.54], [1.552, 6.27, 22.403], [4.107, 8.219, 19.131], [5.221, 1.786, 17.389], [4.868, 9.056, 12.359], [2.69, 3.271, 12.723], [4.629, 6.201, 16.406], [4.751, 1.343, 15.36], [8.883, 3.726, 12.264], [2.685, 4.966, 15.701], [6.459, 6.526, 16.167], [6.328, 0.254, 12.464], [0.313, 8.045, 15.633], [8.593, 8.422, 17.222], [2.275, 7.181, 15.131], [3.586, 9.847, 16.66], [6.212, 2.154, 13.734], [8.127, 10.062, 14.158], [3.179, 0.861, 10.345]]}, "run_times": ["melt and quench of 2 cells with the learned potential PET-MAD, 64 runs (159 atoms): 1,928 to 5,851 s each on 4 vCPUs (AMD EPYC, Intel Xeon).", "r²SCAN relaxation, 124 runs (159 atoms): 124 to 1,254 s each on 16 vCPUs (AMD EPYC, Intel Xeon).", "HSE06 single point, 4 runs (159 atoms): 362 to 1,818 s each on 16 vCPUs (AMD EPYC, Intel Xeon)."]}